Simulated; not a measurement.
{"formula": "Cr3BO6", "space_group": "Pnma", "property": "electric field gradients and quadrupole couplings", "method": {"name": "r²SCAN+U (U = 1 eV on Cr)", "program": "dft", "known_error": "In our tests on 74 crystals, none a known magnet or with a U, 83 quadrupole couplings lay typically 10% from the measured ones, but small ones can be far off, and in four salts with nearly degenerate d orbitals Fe's Mössbauer splittings were mostly 1.6 to 3 times too large."}, "notes": ["The gradients are for atoms at rest. Vzz is the tensor's principal value of largest size. A coupling is the size of eQVzz/h, for the isotope's tabulated quadrupole moment Q (Stone, IAEA, INDC(NDS)-0833, 2021). A site's number counts its element's sites in the structure's order.", "The remaining notes are on the crystal's structure and ground state.", "In our tests on oxides, the gap in r²SCAN with a U missed measured ones by 0.5 eV on average, and was about as often too wide as too narrow.", "r²SCAN+U can choose the wrong magnetic order, or give one to a crystal that really has none."], "caution": "The crystal's structure or ground state is in some doubt; see the notes after the results.", "values": {"sites": {"Cr1": {"Vzz_1e21_V_per_m2": 3.91, "asymmetry": 0.14, "isotope": "53Cr", "quadrupole_coupling_size_MHz": 14.2, "highest_NQR_line_MHz": 7.12}, "Cr2": {"Vzz_1e21_V_per_m2": -2.61, "asymmetry": 0.27, "isotope": "53Cr", "quadrupole_coupling_size_MHz": 9.48, "highest_NQR_line_MHz": 4.8}, "B": {"Vzz_1e21_V_per_m2": -0.38, "asymmetry": 0.08, "Vzz_axis": "along c (towards a neighbouring O)", "isotope": "11B", "quadrupole_coupling_size_MHz": 0.375, "highest_NQR_line_MHz": 0.188}, "O1": {"Vzz_1e21_V_per_m2": 5.74, "asymmetry": 0.11, "isotope": "17O", "quadrupole_coupling_size_MHz": 3.56, "highest_NQR_line_MHz": 1.06}, "O2": {"Vzz_1e21_V_per_m2": 4.1, "asymmetry": 0.66, "isotope": "17O", "quadrupole_coupling_size_MHz": 2.54, "highest_NQR_line_MHz": 0.711}, "O3": {"Vzz_1e21_V_per_m2": -7.46, "asymmetry": 0.39, "isotope": "17O", "quadrupole_coupling_size_MHz": 4.62, "highest_NQR_line_MHz": 1.35}, "O4": {"Vzz_1e21_V_per_m2": 4.44, "asymmetry": 0.26, "isotope": "17O", "quadrupole_coupling_size_MHz": 2.75, "highest_NQR_line_MHz": 0.814}}}, "structure": {"cell": {"a": 9.891, "b": 8.406, "c": 4.426}, "sites": [["Cr", "4c", 0.0954, 0.25, 0.0228], ["Cr", "8d", 0.1282, 0.5695, 0.5016], ["B", "4c", 0.2787, 0.25, 0.5793], ["O", "4c", 0.2769, 0.25, 0.2535], ["O", "4c", 0.4186, 0.25, 0.7162], ["O", "8d", 0.0326, 0.0815, 0.2664], ["O", "8d", 0.2112, 0.1098, 0.7278]], "relaxed_in": "r²SCAN+U (U = 1 eV on Cr)", "starting_structure": "a measured one from the Crystallography Open Database"}, "ground_state": {"method": "r²SCAN+U", "program": "dft", "energy_above_hull_meV_per_atom": 21, "magnetic_order": "antiferromagnetic", "kind_of_order_is_decided_in_this_method": false}, "notes_on_the_results": {"notes": ["Among the atoms of B, Vzz lies along 2 different directions.", "By Löwdin's projections, B's p orbital along the axis of Vzz holds 0.63 electrons, and the two across it 0.59 each on average. These counts move charge from anions to cations, so they compare only between sites with like neighbours, and to about 0.03 electron. In our tests an imbalance of under 0.2 electron followed the gradient poorly.", "The gradients are those of the magnetic state, whose order, uneven filling of the orbitals or slight distortion can give a site a gradient or an asymmetry that the structure's symmetry forbids. Where it makes a site's atoms differ, the largest is given. Vzz runs from −2.61 to −2.28 at Cr2 and from +4.30 to +4.44 at O4. An NQR line leaves out the hyperfine field of that order, which would split it.", "The remaining notes are on the crystal's structure and ground state.", "The magnetic order is undecided, since the lowest states are too close to rank with confidence.", "The gap depends on the order: in r²SCAN+U and on the same k-points, another state, with a net moment of 3.0 μB per formula unit, has a gap that is 0.14 eV narrower.", "In its magnetic order, a distortion shifts atoms by up to 0.01 Å, which is averaged out in the structure that is given."]}, "run_times": {"this_property": ["r²SCAN+U single point with electric field gradients (40 atoms, 108 k-points, spin-polarised): 1.8 min on 16 vCPUs (AMD EPYC).", "r²SCAN+U single point (40 atoms, 108 k-points, spin-polarised): 2.1 min on 16 vCPUs (AMD EPYC).", "Together these used 62 vCPU-minutes."]}}